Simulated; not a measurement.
{"formula": "BaNiSc2S4", "space_group": "Cmcm", "property": "refractive index and optical absorption", "method": {"name": "r²SCAN by independent particles, moved to HSE06's gap, without excitons, local fields, phonons or spin–orbit coupling", "program": "dft"}, "notes": ["The onsets share the error of HSE06's gap. In our tests on eight compounds of Cr, Fe, Co or Ni without moments, HSE06's gap was always wider than the measured one, by 0.5 to 2.3 eV, about as much as it lay above plain r²SCAN's.", "Coordinates of k are in the reciprocal axes of the conventional cell."], "caution": "Some of these results are doubtful; see the notes after them.", "structure": {"cell": {"a": 3.816, "b": 12.977, "c": 12.98}, "sites": [["Ba", "4c", 0, 0.1059, 0.25], ["Ni", "4c", 0, 0.8375, 0.25], ["Sc", "8f", 0, 0.3639, 0.0664], ["S", "4a", 0, 0, 0], ["S", "4c", 0, 0.4277, 0.25], ["S", "8f", 0, 0.2629, 0.6093]], "relaxed_in": "r²SCAN", "starting_structure": "a calculated one from the Alexandria database"}, "values": {"refractive_index_at_long_wavelengths": 3.26, "electronic_permittivity": 10.6, "refractive_index_at_589_nm": 3.81, "refractive_index_at_589_nm_by_polarisation": {"along a": 3.6, "along b": 2.96, "along c": 4.67}, "birefringence_at_long_wavelengths": 0.396, "birefringence_at_589_nm": 1.712, "abbe_number": null, "onset_of_direct_absorption_at_1_per_μm_eV": 0.88, "onset_above_band_gap_eV": 0.21, "onset_of_direct_absorption_at_10_per_μm_eV": 1.35, "direct_absorption_at_589_nm_per_μm": 11, "efficiency_of_an_ideal_solar_cell_0.5_μm_thick_by_direct_absorption_percent": 19.1}, "ground_state": {"method": "r²SCAN", "program": "dft", "energy_above_hull_meV_per_atom": 65, "magnetic_order": "none"}, "notes_on_the_results": {"notes": ["The shift to HSE06's gap, of 0.55 eV, is probably set by d or f levels. It would then be false for the other transitions, and this spectrum far from the real one.", "Every transition is moved up by 0.55 eV, which makes the least direct gap 0.77 eV, as in HSE06. The band gap in HSE06 is 0.67 eV, and without phonons nothing is absorbed between the two.", "The transition across r²SCAN's least direct gap, at a point near k = (0, 0.51, 0), is weak: its Kane energy 2|p|²/m is 0.01 eV, as a mean over polarisations (0.03 along a, 0.00 along b and 0.00 along c). The first transition at that point whose mean Kane energy is 1 eV or more lies 2.92 eV higher.", "The polarisations' onsets lie close together: their spread, from where one reaches 1 per μm to where all do, is 0.05 eV.", "Up to 8 eV, the mean ε₂, smoothed by 0.1 eV, has peaks of 4.7 at 1.4 eV, 12 at 2.6 eV, 6.2 at 3.9 eV and 7.1 at 6.2 eV.", "Light of 589 nm lies above the direct gap, so the index there is the real part of a complex one, which we haven't tested and which can change fast with the wavelength. The mean index rises by 0.1199 from 656 to 486 nm, for an Abbe number of 23.5, which doesn't count, since the crystal absorbs at or near those wavelengths.", "Sunlight (AM1.5G) offers 61.1 mA/cm² above the band gap of 0.67 eV, of which a film 500 nm thick on a mirror, with no reflection at its front, absorbs 52.9 by direct transitions. With only the radiative loss of a perfect absorber with that gap, a film's efficiency would be 19.1%. That is as uncertain as the absorption near the edge.", "The shift exceeds the gap that it corrects, so the strength of the absorption near the edge is uncertain.", "The remaining notes are on the crystal's structure and ground state.", "In r²SCAN, a gap as narrow as this crystal's is often half the real one, or less."], "on_the_method": {"known_error": "In our test on pyrite, in which so large a shift was set by d levels, this method put the edge of absorption over 1 eV too high."}}, "run_times": {"this_property": ["HSE06 single point with band energies, 2 runs (16 atoms, 96 k-points): 28 s (bands at 4 k-points) and 54 s (bands at 6 k-points) on 32 vCPUs (Intel Xeon).", "HSE06 single point (16 atoms, 96 k-points): 29 s on 32 vCPUs (Intel Xeon).", "r²SCAN single point with independent-particle optics (16 atoms, 96 k-points, 176 bands, k·p interpolation between the k-points): 2.5 min on 4 vCPUs (Intel Xeon).", "r²SCAN single point with independent-particle optics (16 atoms, 96 k-points, 1 k-point for the optics, 60 empty bands): 65 s on 4 vCPUs (Intel Xeon).", "Together these used 73 vCPU-minutes."]}}